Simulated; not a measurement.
{"formula": "Na2NpO4", "space_group": "Pbam", "property": "Mössbauer parameters", "of": {"nucleus": "237Np"}, "method": {"name": "r²SCAN", "program": "dft", "known_error": "In our tests its isomer shifts missed 6 measured ones by 6 mm/s on average, of a range of 92."}, "notes": ["The parameters are for atoms at rest. They are calculated with harder PAW data than usual. Velocities are for the γ ray of 59.54 keV. They are calculated without the U, on the structure and in the magnetic order that r²SCAN+U gave. The coupling is eQVzz, for the ground level's tabulated quadrupole moment Q of +3886 mb (Stone, IAEA, INDC(NDS)-0833, 2021).", "The isomer shift is against NpAl₂, from the density at the nucleus by a straight line that is fitted to the measured shifts of 6 sites. So few sites, of which only one is in a metal, make the known error itself unsure. The one of Np(VI) was missed by 16 mm/s when it was left out of the fit. We haven't compared this nucleus's calculated couplings with measured ones.", "Spin–orbit coupling is left out, which can move the gradients at and beside Np. In our tests it moved some heavy elements' by next to nothing, and Bi's in Bi₂Se₃ by over half.", "The gradients are those of the magnetic state, whose order, uneven filling of the orbitals or slight distortion can give a site a gradient or an asymmetry that the structure's symmetry forbids.", "The remaining notes are on the crystal's structure and ground state.", "The ground state's moments on neptunium are the spins alone, without the orbital moments that spin–orbit coupling brings. The real moments on neptunium, and their order, may be quite different, or they may vanish.", "With spin–orbit coupling a gap in r²SCAN+U is usually too narrow, so it needn't be nearer the real one than the gap without.", "r²SCAN+U can choose the wrong magnetic order, or give one to a crystal that really has none."], "caution": "The crystal's structure or ground state is in some doubt; see the notes after the results.", "structure": {"cell": {"a": 5.697, "b": 9.621, "c": 3.476}, "sites": [["Na", "4g", 0.062, 0.3172, 0], ["Np", "2b", 0, 0, 0.5], ["O", "4g", 0.2126, 0.0541, 0], ["O", "4h", 0.1393, 0.8217, 0.5]], "relaxed_in": "r²SCAN+U (U = 1 eV on Np)", "starting_structure": "a calculated one from the Open Quantum Materials Database"}, "values": {"sites": {"Np": {"isomer_shift_mm_per_s": -55, "quadrupole_coupling_mm_per_s": null}}}, "ground_state": {"method": "r²SCAN+U", "program": "dft", "energy_above_hull_meV_per_atom": 0, "magnetic_order": "antiferromagnetic"}, "notes_on_the_results": {"notes": ["At Np the calculation gives a quadrupole coupling eQVzz of −178.24 mm/s, from Vzz = −91.1 along c and η = 0.18, with Vzz in 10²¹ V/m².", "No quadrupole coupling is given as a value, since the f shell may be partly filled, and this calculation can't be relied on for which of its orbitals are filled.", "No hyperfine field is given, since at Np it usually comes mostly from the 5f electrons' orbital moment, which needs spin–orbit coupling.", "The remaining notes are on the crystal's structure and ground state.", "The electrons with a U may settle in several states, and this is the lowest that a search found in this cell."]}, "run_times": {"this_property": ["r²SCAN single point (28 atoms, 24 k-points, spin-polarised): 72 s on 4 vCPUs (Intel Xeon).", "r²SCAN single point (28 atoms, 96 k-points, spin-polarised): 53 s on 16 vCPUs (Intel Xeon).", "r²SCAN single point with electric field gradients (28 atoms, 96 k-points, spin-polarised, 800 eV cutoff): 57 s on 16 vCPUs (AMD EPYC).", "Together these used 34 vCPU-minutes."]}}